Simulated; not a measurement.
{"formula": "MnPdRhSe4", "space_group": "Cm", "property": "relaxed structure and formation energy", "method": {"name": "r²SCAN", "program": "dft", "known_error": "On magnetic metals in our tests, it missed measured formation enthalpies by 0.08 eV per atom and volumes by 2% on average. Its competing phases and elements may have used any of our builds. Put on one zero, their energies agreed within 0.13 meV per atom in nine of ten, but about one magnetic run in fifty ended in another state."}, "notes": ["A learned potential took the relaxation's first steps, and DFT finished it. No distortion of lower symmetry was looked for, except any that an order of spins or orbitals brings, so the crystal may be unstable against one.", "The hull is built from a list of measured and predicted phases of these elements, in the same method. Most of those were relaxed by a learned potential and then loosely by DFT, which in a few left the potential's cell as it was.", "In our tests the cohesive energies of 22 transition metals missed by 0.4 eV per atom on average, and a compound carries its elements' errors in proportion.", "The states at the Fermi level are averaged over about 0.1 eV.", "A label such as Se1 counts that element's sites, in the structure's order.", "Our list of phases has no other structure of this formula, so none was compared.", "A non-collinear magnetic order, of which none was calculated, may be lower.", "Without a U, r²SCAN can turn an insulating sulfide or selenide with moments into a metal, as r²SCAN did GaV₄S₈ in our tests, though most such metals had no gap in HSE06 either.", "r²SCAN can give a metal moments that are too large, or that the real one lacks, and can choose the wrong order."], "values": {"formation_energy_eV_per_atom": -0.517, "energy_above_hull_meV_per_atom": 85, "cohesive_energy_eV_per_atom": 3.79, "band_gap_eV": 0.0, "states_at_fermi_level_per_eV_per_atom": 0.31, "unenhanced_sommerfeld_coefficient_mJ_per_K2_per_mol_of_atoms": 0.73, "density_g_per_cm3": 6.9, "volume_Å3_per_atom": 19.94, "magnetic_order": "antiferromagnetic", "kind_of_order_is_decided_in_this_method": true, "net_moment_μB_per_formula_unit": 0.0, "dimensions_of_bonding": 3, "is_polar": true, "nearest_neighbours_Å": {"Rh–Se": 2.48, "Pd–Se": 2.52, "Mn–Se": 2.58}, "neighbours": {"Mn": "6 Se at 2.58 to 2.71 Å, 1 Pd at 2.90 Å and 1 Rh at 2.91 Å [MnSe₆ octahedron]", "Pd": "6 Se at 2.52 to 2.66 Å and 1 Mn at 2.90 Å [PdSe₆ octahedron, angles 81 to 97°]", "Rh": "6 Se at 2.48 to 2.58 Å and 1 Mn at 2.91 Å [RhSe₆ octahedron, angles 84 to 99°]", "Se1": "2 Rh at 2.48 Å, 1 Pd at 2.56 Å and 1 Mn at 2.71 Å", "Se2": "2 Rh at 2.58 Å, 1 Pd at 2.60 Å and 2 Mn at 2.67 Å", "Se3": "1 Rh at 2.56 Å, 2 Mn at 2.62 Å and 2 Pd at 2.66 Å", "Se4": "1 Rh at 2.49 Å, 2 Pd at 2.52 Å and 1 Mn at 2.58 Å"}, "shortest_distances_of_other_pairs_Å": {"Pd–Rh": 3.62, "Mn–Mn": 3.76, "Pd–Pd": 3.76, "Rh–Rh": 3.76}, "lowest_mixture_of_other_formulas": [{"formula": "RhSe2", "space_group": "Pnma", "share_of_atoms": 0.429, "formation_energy_eV_per_atom": -0.517, "structure_is_from": "the Materials Project"}, {"formula": "MnSe", "space_group": "F-43m", "share_of_atoms": 0.286, "formation_energy_eV_per_atom": -0.94, "structure_is_from": "the Materials Project"}, {"formula": "PdSe", "space_group": "P4_2/m", "share_of_atoms": 0.286, "formation_energy_eV_per_atom": -0.389, "structure_is_from": "the Materials Project"}], "energy_above_that_mixture_meV_per_atom": 85}, "structure": {"cell": {"a": 13.092, "b": 3.756, "c": 6.523, "beta": 119.51}, "sites": [["Mn", "2a", 0, 0, 0], ["Pd", "2a", 0.2541, 0, 0.2731], ["Rh", "2a", 0.7443, 0, 0.7373], ["Se", "2a", 0.13, 0, 0.4772], ["Se", "2a", 0.3634, 0, 0.0305], ["Se", "2a", 0.6291, 0, 0.9611], ["Se", "2a", 0.869, 0, 0.548]], "relaxed_in": "r²SCAN", "before_relaxation": {"source": "a calculated one from the Open Quantum Materials Database", "space_group": "Cm", "cell": {"a": 12.733, "b": 3.774, "c": 6.595, "beta": 120.69}, "sites": [["Mn", "2a", 0, 0, 0], ["Pd", "2a", 0.2578, 0, 0.2796], ["Rh", "2a", 0.7402, 0, 0.7274], ["Se", "2a", 0.1202, 0, 0.4625], ["Se", "2a", 0.364, 0, 0.0274], ["Se", "2a", 0.6245, 0, 0.9571], ["Se", "2a", 0.877, 0, 0.5588]]}}, "notes_on_the_results": {"notes": ["Through its 6 Se, Mn shares faces with 1 Pd and 1 Rh, edges with 2 Mn, and corners with 6 Pd and 6 Rh. Through its 6 Se, Pd shares a face with 1 Mn, edges with 2 Pd and 4 Rh, and corners with 6 Mn. Through its 6 Se, Rh shares a face with 1 Mn, edges with 4 Pd and 2 Rh, and corners with 6 Mn.", "The formation energy is relative to antiferromagnetic δ-Mn (lower in r²SCAN than its usual form), fcc Pd (ferromagnetic in r²SCAN, unlike the real metal; the moments lower that metal by about 10 meV per Pd atom), fcc Rh and trigonal Se.", "The MnSe in the mixture lies 40 meV per atom below its usual form, which is in space group Fm-3m (COD 1541251)."]}, "run_times": {"relaxation_and_ground_state": ["The learned potential PET-OMat, first guess at the structure, which DFT may not use (7 atoms): 12 s on 4 vCPUs (AMD EPYC).", "r²SCAN single point (7 atoms, 72 k-points, spin-polarised): 17 s on 4 vCPUs (AMD EPYC).", "r²SCAN single point, 12 runs (spin-polarised): from 8 s (7 atoms, 324 k-points, light settings) to 71 s (14 atoms, 192 k-points, light settings) on 16 vCPUs, summing to 5.4 min.", "r²SCAN relaxation, 2 runs (spin-polarised): 28 s (7 atoms, 288 k-points, 7 steps) and 44 s (14 atoms, 150 k-points, 6 steps) on 16 vCPUs (AMD EPYC).", "r²SCAN single point with band energies (14 atoms, 324 k-points, bands at 211 k-points, spin-polarised): 85 s on 16 vCPUs (AMD EPYC).", "Together these used 2.2 vCPU-hours."]}}